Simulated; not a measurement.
{"series": "Adatoms on W(110) under 3% of biaxial tension", "what_changes": "the adatom", "about": "These values are gathered from the members' own records, and the series may have further members that aren't given here. A pair of members is compared in the methods that have both. The methods disagree on it if two put it in opposite orders, each by more than any stated margin, and it's otherwise too close to tell if one is within that margin. Signs are counted likewise. A percentage is null where the mean size is within the margin. Agreement between methods doesn't show that they're right.", "quantities": [{"quantity": "barrier for hopping, in the easiest direction, in eV", "methods_and_checks": ["Plane-wave PAW in the DFT code. Sites and paths were searched on a learned potential that was corrected to each member's first method, and were converged in every semilocal one, while any hybrid's values are single points. A barrier for hopping is the highest saddle on the lowest route that was found from the adatom's lowest site to a copy of it, less that site's energy. On flat faces, mostly of metals, r²SCAN+rVV10's barriers have a median error of 26% against 87 measurements, which misses our mark of 20%. No strained, capped, alloyed or partly covered metal was among them."], "members": [{"member": "Al", "r²SCAN+rVV10": 0.622, "PBEsol": 0.578, "RPBE": 0.548}, {"member": "Ti", "r²SCAN+rVV10": 0.526, "PBEsol": 0.5, "RPBE": 0.496}, {"member": "Mn", "note": "Its own record lists a doubt.", "r²SCAN+rVV10": 0.359, "PBEsol": 0.411, "RPBE": 0.337}, {"member": "Ni", "r²SCAN+rVV10": 0.484, "PBEsol": 0.5, "RPBE": 0.426}, {"member": "Cu", "r²SCAN+rVV10": 0.355, "PBEsol": 0.357, "RPBE": 0.276}, {"member": "Mo", "r²SCAN+rVV10": 0.852, "PBEsol": 0.861, "RPBE": 0.816}, {"member": "Ru", "r²SCAN+rVV10": 0.857, "PBEsol": 0.862, "RPBE": 0.794}, {"member": "Ag", "r²SCAN+rVV10": 0.226, "PBEsol": 0.233, "RPBE": 0.166}, {"member": "Ta", "r²SCAN+rVV10": 0.798, "PBEsol": 0.815, "RPBE": 0.771}, {"member": "W", "r²SCAN+rVV10": 1.01, "PBEsol": 1.015, "RPBE": 0.964}, {"member": "Ir", "r²SCAN+rVV10": 0.867, "PBEsol": 0.88, "RPBE": 0.779}, {"member": "Pt", "r²SCAN+rVV10": 0.588, "PBEsol": 0.602, "RPBE": 0.504}, {"member": "Au", "r²SCAN+rVV10": 0.265, "PBEsol": 0.27, "RPBE": 0.189}], "agreement": {"margin": 0.02, "all methods": {"on_each_member's_sign": {"agree": 13, "disagree": 0}, "on_each_pair's_order": {"agree": 70, "disagree": 1, "too_close_to_tell": 7}}, "PBEsol against r²SCAN+rVV10": {"on_each_member's_sign": {"agree": 13, "disagree": 0}, "on_each_pair's_order": {"agree": 72, "disagree": 1, "too_close_to_tell": 5}, "mean_difference": 0.00577, "mean_absolute_difference_as_percent_of_the_mean_size": 2.8, "mean_absolute_difference_in_changes_between_members_as_percent_of_their_mean_size": 7.5}, "RPBE against r²SCAN+rVV10": {"on_each_member's_sign": {"agree": 13, "disagree": 0}, "on_each_pair's_order": {"agree": 72, "disagree": 0, "too_close_to_tell": 6}, "mean_difference": -0.0572, "mean_absolute_difference_as_percent_of_the_mean_size": 9.5, "mean_absolute_difference_in_changes_between_members_as_percent_of_their_mean_size": 8.9}}}, {"quantity": "adsorption energy, in eV", "methods_and_checks": ["Plane-wave PAW in the DFT code. Sites and paths were searched on a learned potential that was corrected to each member's first method, and were converged in every semilocal one, while any hybrid's values are single points. An adsorption energy is from the clean slab and the free atom, and is negative where the atom binds. Against 26 measured adsorption energies of metal atoms, nearly all on metals, r²SCAN+rVV10's median error is 26% (0.53 eV; always guessing the measured median gives 15%), and it binds too strongly in 21. That misses our mark of 10%."], "members": [{"member": "Al", "r²SCAN+rVV10": -4.525, "PBEsol": -4.457, "RPBE": -3.789}, {"member": "Ti", "r²SCAN+rVV10": -5.285, "PBEsol": -6.007, "RPBE": -5.067}, {"member": "Mn", "note": "Its own record lists a doubt.", "r²SCAN+rVV10": -3.61, "PBEsol": -4.013, "RPBE": -3.134}, {"member": "Ni", "r²SCAN+rVV10": -4.789, "PBEsol": -5.489, "RPBE": -4.364}, {"member": "Cu", "r²SCAN+rVV10": -3.999, "PBEsol": -3.955, "RPBE": -3.133}, {"member": "Mo", "r²SCAN+rVV10": -5.46, "PBEsol": -6.453, "RPBE": -5.263}, {"member": "Ru", "r²SCAN+rVV10": -6.751, "PBEsol": -7.696, "RPBE": -6.266}, {"member": "Ag", "r²SCAN+rVV10": -3.21, "PBEsol": -3.163, "RPBE": -2.35}, {"member": "Ta", "r²SCAN+rVV10": -7.627, "PBEsol": -8.2, "RPBE": -6.92}, {"member": "W", "r²SCAN+rVV10": -7.142, "PBEsol": -7.901, "RPBE": -6.669}, {"member": "Ir", "r²SCAN+rVV10": -7.904, "PBEsol": -8.593, "RPBE": -7.126}, {"member": "Pt", "r²SCAN+rVV10": -6.987, "PBEsol": -7.21, "RPBE": -5.982}, {"member": "Au", "r²SCAN+rVV10": -4.307, "PBEsol": -4.226, "RPBE": -3.272}], "agreement": {"margin": 0.02, "all methods": {"on_each_member's_sign": {"agree": 13, "disagree": 0}, "on_each_pair's_order": {"agree": 76, "disagree": 2}}, "PBEsol against r²SCAN+rVV10": {"on_each_member's_sign": {"agree": 13, "disagree": 0}, "on_each_pair's_order": {"agree": 76, "disagree": 2}, "mean_difference": -0.444, "mean_absolute_difference_as_percent_of_the_mean_size": 8.7, "mean_absolute_difference_in_changes_between_members_as_percent_of_their_mean_size": 24.7}, "RPBE against r²SCAN+rVV10": {"on_each_member's_sign": {"agree": 13, "disagree": 0}, "on_each_pair's_order": {"agree": 76, "disagree": 1, "too_close_to_tell": 1}, "mean_difference": 0.635, "mean_absolute_difference_as_percent_of_the_mean_size": 11.5, "mean_absolute_difference_in_changes_between_members_as_percent_of_their_mean_size": 17.2}}}]}